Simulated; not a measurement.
{"formula": "Mg2SnO4", "space_group": "Pbam", "property": "effective masses", "method": {"name": "r²SCAN without spin–orbit coupling or phonons, as the bare bands' conductivity masses, averaged over each edge's carriers at 300 K", "program": "The DFT code and BoltzTraP2 26.3.1", "known_error": "In our tests against HSE06 with spin–orbit coupling, r²SCAN's mean masses were 8% off for the electrons of 12 semiconductors and 13% off for the holes of nine, which were mostly too light."}, "notes": ["A carrier's mass is the harmonic mean over directions.", "The distance to the next band is the least at one k-point, among the states within 0.1 eV of the edge.", "Coordinates of k are in the reciprocal axes of the conventional cell.", "The remaining notes are on the crystal's structure and ground state.", "The gap in r²SCAN is typically 20 to 30% too narrow, by our tests."], "caution": "Some of these results are doubtful; see the notes after them.", "structure": {"cell": {"a": 5.149, "b": 9.828, "c": 3.069}, "sites": [["Mg", "4g", 0.0191, 0.288, 0], ["Sn", "2b", 0, 0, 0.5], ["O", "4g", 0.2903, 0.5886, 0], ["O", "4h", 0.2196, 0.8243, 0.5]], "relaxed_in": "r²SCAN", "starting_structure": "a calculated one from the Materials Project"}, "values": {"electron_mass_mₑ": 0.34, "electron_masses_by_direction_mₑ": {"along b": 0.31, "along c": 0.31, "along a": 0.39}, "electron_density_of_states_mass_mₑ": 0.33, "effective_density_of_conduction_states_at_300_K_per_cm3": 4.8e+18, "conduction_bottom_at": "Γ", "distance_to_the_next_conduction_band_eV": 1.91, "hole_mass_mₑ": 1.9, "hole_masses_by_direction_mₑ": {"along b": 1.1, "along a": 2.3, "along c": 4.0}, "hole_density_of_states_mass_mₑ": 2.5, "effective_density_of_valence_states_at_300_K_per_cm3": 9.8e+19, "valence_top_at": "Γ", "distance_to_the_next_valence_band_eV": 0.15}, "ground_state": {"method": "r²SCAN", "program": "dft", "energy_above_hull_meV_per_atom": 43, "magnetic_order": "none"}, "notes_on_the_results": {"notes": ["HSE06 puts the valence top at zone-boundary point k = (0, 0, 0.5), so the holes' masses may differ from these.", "The remaining notes are on the crystal's structure and ground state.", "The crystal's relaxation moved far from the starting structure.", "The crystal lies 43 meV per atom above another structure of this formula, one from Alexandria in space group P4_122."]}, "run_times": {"this_property": ["r²SCAN single point with band energies, 2 runs (14 atoms, 64 k-points): 15 s (bands at 70 k-points) and 19 s (bands at 94 k-points) on 4 vCPUs (AMD EPYC).", "r²SCAN single point with band energies, 4 runs (14 atoms, 64 k-points): from 8 s (bands at 251 k-points) to 15 s (bands at 275 k-points) on 16 vCPUs (AMD EPYC), summing to 44 s.", "BoltzTraP2, band interpolation and Boltzmann transport (14 atoms, 5 bands, 666 irreducible k-points): 28 s on 4 vCPUs (AMD EPYC).", "Together these used 16 vCPU-minutes."]}}